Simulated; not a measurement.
{"formula": "NdP5", "space_group": "P2_1/m", "property": "lattice thermal conductivity", "of": {"temperature_K": 600}, "method": {"name": "the phonons' Boltzmann equation with three-phonon, four-phonon and isotope scattering, and wave-like tunnelling between branches, on forces from r²SCAN", "program": "Our DFT code, phono3py 4.13 and FourPhonon 1.3, with our own scripts for the force constants", "known_error": "In our test of r²SCAN near 300 K on 44 crystals that are bonded in three dimensions, it lay typically 13% above single crystals' measured values and 50% above polycrystals', and one in ten was off by a factor of 2."}, "notes": ["The conductivity is a mean over directions, for the perfect lattice as it is at 0 K, whether or not that survives to this temperature.", "The force constants were fitted to the forces in 118 randomly displaced supercells, without the long-range forces of Born charges, for which the crystal's gap in r²SCAN is too narrow.", "The strongest bonds set the cubic forces' share, which says little of a loosely held atom.", "The carriers' medians are weighted by the heat that each mode carries, and that of the free path needn't be the product of the other two. These medians follow whichever modes still carry the heat, so more scattering can raise them.", "The carriers' speed along a direction is only its part that way, and the figures that name no direction are of the mean.", "Branches are counted from the lowest at each wavevector.", "The phonons' mesh has 847 wavevectors, and a listed mode's share of the heat is that of all its equivalent wavevectors together. The modes nearest Γ also stand for the longer waves that the mesh misses, so their shares, and those of the lowest frequencies, depend on the mesh.", "Tunnelling between branches is in the conductivity, and is left out of the shares of the heat and of the medians.", "The 4f levels of Nd, which scatter phonons and hold heat in a real crystal, are left out.", "An element's sites are numbered in the order in which the structure lists them.", "Wavevectors q are in the reciprocal axes of the conventional cell.", "Our tests of these vibrations against measurement had no crystal with a partly filled 4f shell in the core.", "The remaining notes are on the crystal's structure and ground state.", "Nd is calculated as trivalent, with its 4f electrons held in the core, so their moment and levels are left out. Its PAW file is pslibrary's, regenerated with an added f projector that was set by agreement with VASP."], "caution": "The crystal's structure or ground state is in some doubt; see the notes after the results.", "values": {"conductivity_W_per_m_K": 3.1, "conductivity_by_axis_W_per_m_K": {"a": 2.3, "b": 3.9, "c": 3.4}, "principal_conductivities_W_per_m_K": [1.9, 3.6, 3.9], "isotopically_pure_conductivity_W_per_m_K": 3.1, "conductivity_in_100_nm_grains_W_per_m_K": 2.2, "conductivity_by_axis_within_one_100_nm_grain_W_per_m_K": {"a": 1.6, "b": 2.9, "c": 2.2}, "frequency_below_which_heat_is_carried_in_100_nm_grains_cm-1": {"50%": 67, "90%": 160}, "percent_of_heat_by_the_lowest_three_branches_in_100_nm_grains": 60, "lattice_thermal_diffusivity_mm2_per_s": 1.7, "isochoric_heat_capacity_MJ_per_m3_K": 1.84, "heat_carriers": {"median_free_path_nm": 31, "median_speed_km_per_s": 2.9, "median_lifetime_ps": 9.3, "percent_of_heat_capacity_that_carries_half_the_heat": 0.78}, "heat_carriers_along_the_best_direction": {"median_speed_km_per_s": 2.1, "median_lifetime_ps": 7.7, "percent_of_heat_capacity_that_carries_half_the_heat": 0.69}, "heat_carriers_along_the_worst_direction": {"median_speed_km_per_s": 1.7, "median_lifetime_ps": 8.9, "percent_of_heat_capacity_that_carries_half_the_heat": 0.5}, "frequency_below_which_heat_is_carried_cm-1": {"50%": 53, "90%": 138}, "percent_of_heat_by_frequency_cm-1": {"0 to 40": 33, "40 to 60": 24, "60 to 80": 15, "80 to 100": 11, "100 to 120": 5, "120 to 140": 3, "140 to 160": 3, "160 to 180": 2, "over 180": 5}, "percent_of_heat_by_branch": {"1": 21, "2": 24, "3": 26, "4": 7, "5": 5, "6": 2, "7 to 36": 15}, "modes_that_carry_the_most_heat": [{"branch": 3, "at": "q = (0, 1/7, 0)", "equivalent_wavevectors": 2, "frequency_cm-1": 32, "speed_km_per_s": 6.2, "lifetime_ps": 48, "percent_of_heat": 3.6}, {"branch": 3, "at": "q = (0, 0, 1/11)", "equivalent_wavevectors": 2, "frequency_cm-1": 33, "speed_km_per_s": 5.8, "lifetime_ps": 36, "percent_of_heat": 2.9}, {"branch": 2, "at": "q = (0, 1/7, 1/11)", "equivalent_wavevectors": 4, "frequency_cm-1": 28, "speed_km_per_s": 3.6, "lifetime_ps": 45, "percent_of_heat": 2.2}, {"branch": 3, "at": "q = (0, 1/7, 1/11)", "equivalent_wavevectors": 4, "frequency_cm-1": 43, "speed_km_per_s": 5.5, "lifetime_ps": 17, "percent_of_heat": 2.0}, {"branch": 3, "at": "q = (1/11, 1/7, 0)", "equivalent_wavevectors": 4, "frequency_cm-1": 43, "speed_km_per_s": 5.5, "lifetime_ps": 15, "percent_of_heat": 1.8}, {"branch": 2, "at": "q = (1/11, 1/7, −1/11)", "equivalent_wavevectors": 4, "frequency_cm-1": 33, "speed_km_per_s": 3.5, "lifetime_ps": 32, "percent_of_heat": 1.5}, {"branch": 3, "at": "q = (1/11, 0, 0)", "equivalent_wavevectors": 2, "frequency_cm-1": 28, "speed_km_per_s": 5.0, "lifetime_ps": 23, "percent_of_heat": 1.5}, {"branch": 2, "at": "q = (1/11, 1/7, 0)", "equivalent_wavevectors": 4, "frequency_cm-1": 26, "speed_km_per_s": 3.2, "lifetime_ps": 34, "percent_of_heat": 1.5}], "heat_capacity_weighted_anharmonic_linewidth_percent_of_frequency": 2.4, "cubic_forces_at_classical_thermal_displacements_percent_of_harmonic": 23, "four_phonon_percent_of_heat_carrying_phonons_scattering": 7, "tunnelling_percent_of_conductivity": 5}, "structure": {"cell": {"a": 5.06, "b": 9.58, "c": 5.471, "beta": 102.19}, "sites": [["Nd", "2e", 0.0084, 0.25, 0.3491], ["P", "2e", 0.2924, 0.25, 0.9011], ["P", "4f", 0.2946, 0.5303, 0.4014], ["P", "4f", 0.3858, 0.5901, 0.0481]], "relaxed_in": "r²SCAN", "starting_structure": "a calculated one from the Materials Project"}, "ground_state": {"method": "r²SCAN", "program": "our DFT code", "energy_above_hull_meV_per_atom": 0, "magnetic_order_without_4f_moments": "none"}, "notes_on_the_results": {"notes": ["The direction of the lowest principal value lies 19° from the normal to b and c.", "The conductivity would be 8% higher without four-phonon scattering, and unchanged in the relaxation-time approximation.", "Our own correction for the longest sound waves, which phono3py's mesh samples poorly, gives 12% of the conductivity.", "The grains' walls are taken to scatter every phonon. The conductivity in grains includes 0.15 W/(m K) of tunnelling, which was calculated again with the walls' scattering added to the modes' widths. The values by axis within one grain include tunnelling.", "Tunnelling isn't calculated again for the mean values without four-phonon scattering and with one isotope of each element, but is held at 0.15 W/(m K).", "By the fitted force constants, the lowest optical mode at Γ is 79 cm⁻¹, moving the atoms mostly along a, with 95% of its kinetic energy on Nd; and the lowest mode of the waves that double the cell, at q = (0, 1/2, 0), is 48 cm⁻¹, with 53% of its kinetic energy on Nd and 47% on P (20% on P2 and 17% on P3). A mode can be low because its atoms are heavy, so these shares needn't show which atom is held most loosely.", "A separate calculation of its harmonic spectrum, by frozen waves, found no imaginary mode at its own wavevectors.", "The remaining notes are on the crystal's structure and ground state.", "In r²SCAN, a gap as narrow as this crystal's is often half the real one, or less."]}, "run_times": {"this_property": ["Drawing of randomly displaced supercells: 1 s on 4 vCPUs (Intel Xeon).", "Our DFT code, r²SCAN single point, 122 runs: from 11 s (36 atoms, 30 k-points) to 63 s (60 atoms, 48 k-points) on 16 vCPUs (AMD EPYC), summing to 44 min.", "phono3py and FourPhonon, phonon Boltzmann transport with three-phonon scattering and randomly sampled four-phonon processes, after a fit of force constants to given forces (12 atoms, 847 three-phonon q-points): 5.6 min on 16 vCPUs (AMD EPYC).", "Together these used 13 vCPU-hours."]}}